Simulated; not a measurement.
{"formula": "Ca8IrPd2", "space_group": "C2/m", "property": "Mössbauer parameters", "of": {"nucleus": "193Ir"}, "method": {"name": "r²SCAN", "program": "dft", "known_error": "These runs use's own PAW data, which differ from the ground state's."}, "notes": ["Spin–orbit coupling is left out, which can move the gradients at and beside Ir. In our tests it moved some heavy elements' by next to nothing, and Bi's in Bi₂Se₃ by over half."], "values": {"sites": {"Ir": {"isomer_shift_mm_per_s": 1.96, "quadrupole_splitting_mm_per_s": -1.4, "Vzz_1e21_V_per_m2": -8.9, "asymmetry": 0.34, "Vzz_axis": "at 60° to its shortest bond (to Ca)"}}}, "structure": {"cell": {"a": 18.521, "b": 5.001, "c": 7.043, "beta": 106.93}, "sites": [["Ca", "4i", 0.091, 0, 0.4232], ["Ca", "4i", 0.1623, 0, 0.9599], ["Ca", "4i", 0.29, 0, 0.6831], ["Ca", "4i", 0.4667, 0, 0.1908], ["Ir", "2a", 0, 0, 0], ["Pd", "4i", 0.3147, 0, 0.2933]], "relaxed_in": "r²SCAN", "starting_structure": "a calculated one from the Alexandria database"}, "ground_state": {"method": "r²SCAN", "program": "dft", "energy_above_hull_meV_per_atom": 76, "magnetic_order": "none"}, "notes_on_the_results": {"notes": ["The parameters are for atoms at rest. Velocities are for the γ ray of 73 keV. The splitting has the sign of eQVzz, for the ground level's tabulated quadrupole moment Q of +751 mb (Stone, IAEA, INDC(NDS)-0833, 2021).", "By Löwdin's projections in the DFT code, Ir's d orbitals hold 8.38 electrons, and dxy + dx²−y² − (dxz + dyz)/2 − dz² is +0.02, with z along the axis of Vzz. These counts move charge from anions to cations, so they compare only between sites with like neighbours, and to about 0.03 electron. A positive imbalance makes Vzz more positive, but uneven p orbitals, which aren't counted, often outweigh it.", "The isomer shift is against Ir metal, from the density at the nucleus by a straight line that is fitted to the measured shifts of 7 sites. So few sites make the known error itself unsure, and five of them are complex ions, which we calculated in salts of our own choice."]}, "run_times": {"this_property": ["r²SCAN single point with electric field gradients (11 atoms, 720 k-points): 2.2 min on 4 vCPUs (Intel Xeon).", "r²SCAN single point with electric field gradients on a coarser k-mesh as a check (11 atoms, 336 k-points): 84 s on 4 vCPUs (Intel Xeon).", "r²SCAN single point (11 atoms, 336 k-points): 19 s on 16 vCPUs (Intel Xeon).", "Together these used 19 vCPU-minutes."]}}